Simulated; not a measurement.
{"formula": "CdGa2Cl8", "space_group": "C2/m", "property": "lattice thermal conductivity", "of": {"temperature_K": 300}, "method": {"name": "the phonons' Boltzmann equation with three-phonon, four-phonon and isotope scattering, and wave-like tunnelling between branches, on forces from r²SCAN+rVV10", "program": "The DFT code, phono3py 4.13 and FourPhonon 1.3, with our own scripts for the force constants", "known_error": "Our test against measurement left out runs that failed such a check."}, "notes": ["The crystal is taken as perfectly ordered, and any mixing of its elements on one kind of site, as in a solid solution, would usually lower the conductivity, and greatly if their masses differ widely.", "An element's sites are numbered in the order in which the structure lists them.", "Wavevectors q are in the reciprocal axes of the conventional cell.", "The remaining notes are on the crystal's structure and ground state.", "The gap of a halide in r²SCAN+rVV10 is typically 25 to 35% too narrow, by our tests."], "caution": "Some of these results are doubtful; see the notes after them.", "values": {"conductivity_W_per_m_K": null}, "structure": {"cell": {"a": 12.774, "b": 7.568, "c": 6.077, "beta": 95.35}, "sites": [["Cd", "2a", 0, 0, 0], ["Ga", "4i", 0.1841, 0, 0.6317], ["Cl", "4i", 0.1767, 0, 0.268], ["Cl", "4i", 0.346, 0, 0.7528], ["Cl", "8j", 0.0931, 0.2247, 0.7509]], "relaxed_in": "r²SCAN+rVV10", "starting_structure": "a calculated one from the Open Quantum Materials Database"}, "ground_state": {"method": "r²SCAN+rVV10", "program": "dft", "energy_above_hull_meV_per_atom": 9, "magnetic_order": "none"}, "notes_on_the_results": {"notes": ["The conductivity isn't settled, since much of the heat would pass by tunnelling between modes, which this method overestimates in a crystal of weakly bound layers, chains or molecules.", "The solution itself came to 0.49 W/(m K), as a mean over directions. That and the figures below may be far off, and count as no values. The force constants were fitted to the forces in 128 randomly displaced supercells, with Born charges found by perturbation theory with r²SCAN.", "By direction, the solution came to 0.49 W/(m K) along a, 0.24 along b and 0.75 along c, and its principal values are 0.24, 0.46 and 0.76. The lowest lies along b. The lowest isn't settled, since much of it is tunnelling between modes, which this method overestimates across weakly bound layers or chains. The middle principal value, 0.46, may be too high, since 32% of it is tunnelling between modes, which this method overestimates across weakly bound chains or molecules.", "The heat capacity is 1.44 MJ/(m³ K). In displacements as large as classical thermal motion's, the cubic forces are 21% of the harmonic ones. The strongest bonds set that figure, which says little of a loosely held atom. Over all the modes, most of which carry little heat, the phonons' widths are on average 6.6% of their frequencies. Four-phonon collisions make 21% of the scattering of those that carry the heat.", "Half of the heat is carried by phonons below 26 cm⁻¹, and nine tenths below 106, in a spectrum that reaches 435 and whose widest gap runs from 243 to 330. Half is carried by free paths of over 5.6 nm, in modes that hold 1.3% of the heat capacity. Half is carried by phonons that are faster than 1.4 km/s, and half by those that live longer than 3.6 ps. These medians follow whichever modes still carry the heat, so more scattering can raise them.", "By frequency, in steps of 25 cm⁻¹ from zero, the shares of the heat are 48, 30, 5, 5, 3, 1, 1, 1 and 1%, with 5% above 225. By branch, counted from the lowest at each wavevector, the first 6 carry 23, 28, 25, 2, 1 and 1%, and the other 27 together 20%.", "These are the 8 modes with the largest shares of the heat on this mesh of 990 wavevectors, each with its number of equivalent wavevectors, its frequency, speed and lifetime, and their joint share: branch 3 at q = (0, 0, 1/11), ×2, 17 cm⁻¹, 3.3 km/s, 17 ps, 2.9%; branch 1 at q = (1/5, 0, 0), ×2, 7 cm⁻¹, 2.1 km/s, 33 ps, 2.3%; branch 3 at q = (0, 1/9, 1/11), ×4, 19 cm⁻¹, 3.0 km/s, 9.2 ps, 2.1%; branch 2 at q = (0, 0, 1/11), ×2, 8 cm⁻¹, 1.8 km/s, 34 ps, 1.6%; branch 3 at q = (1/5, 0, 0), ×2, 13 cm⁻¹, 2.6 km/s, 14 ps, 1.6%; branch 2 at q = (1/5, 1/9, −1/11), ×4, 13 cm⁻¹, 1.9 km/s, 15 ps, 1.3%; branch 2 at q = (1/5, 0, −1/11), ×2, 12 cm⁻¹, 2.0 km/s, 23 ps, 1.3%; branch 2 at q = (1/5, 1/9, 0), ×4, 10 cm⁻¹, 1.6 km/s, 18 ps, 1.3%. The modes nearest Γ also stand for the longer waves that the mesh misses, so their shares, and those of the lowest frequencies, depend on the mesh. The four-phonon rates are sampled at random, so the lifetime and share of a mode that is scattered mostly that way can be far off.", "It would be 22% higher without four-phonon scattering, 1% higher with one isotope of each element, and the same by relaxation times, which treat every collision as resisting the flow. Tunnelling between modes gives 28% of it, or 0.14 W/(m K), which is left out of the shares of the heat above. Our own correction for the longest sound waves, which phono3py's mesh samples poorly, gives 8% of the conductivity. In grains of 100 nm, whose walls scatter every phonon, it is 0.45 W/(m K), or 92% as much. That includes 0.14 W/(m K) of tunnelling, which was calculated again with the walls' scattering added to the modes' widths. Of the heat in those grains, tunnelling aside, half is carried below 28 cm⁻¹ and nine tenths below 123, and the lowest three branches carry 73%. Tunnelling isn't calculated again for the mean values without four-phonon scattering and with one isotope of each element, but is held at 0.14 W/(m K).", "By the fitted force constants, the lowest optical mode at Γ is 47 cm⁻¹, moving the atoms mostly along b, with 58% of its kinetic energy on Cd, 30% on Cl (14% on Cl3 and 12% on Cl2) and 12% on Ga; and the lowest mode of the waves that double the cell, at q = (1/2, 1/2, 0), is 17 cm⁻¹, with 50% of its kinetic energy on Cl (28% on Cl3 and 11% on Cl2), 26% on Ga and 24% on Cd. Under 40 cm⁻¹ the fit can be off by tens of cm⁻¹, and can hide a weak instability. A mode can be low because its atoms are heavy, so these shares needn't show which atom is held most loosely.", "At 300 K its phonons are strongly damped. Heat then also shifts their frequencies, which is left out, and can change the value by a third or more.", "A separate calculation of its harmonic spectrum, by frozen waves, found no imaginary mode at its own wavevectors.", "The remaining notes are on the crystal's structure and ground state.", "The crystal lies 9 meV per atom above another structure of this formula, one from the Materials Project in space group Pc."]}, "run_times": {"this_property": ["Drawing of randomly displaced supercells: 1 s on 4 vCPUs (AMD EPYC).", "r²SCAN+rVV10 single point, 112 runs: from 4 s (55 atoms, 2 k-points) to 22 s (55 atoms, 2×2×2 k-mesh) on 16 vCPUs, summing to 14 min.", "r²SCAN+rVV10 single point, 20 runs: from 10 s to 28 s (both of those: 33 atoms, 4 k-points) on 4 vCPUs, summing to 6.6 min.", "r²SCAN DFPT permittivity and Born charges with their ground state (11 atoms, 30 k-points, further k-points of its own for the field's response): 11 s on 16 vCPUs (AMD EPYC).", "phono3py and FourPhonon, phonon Boltzmann transport with three-phonon scattering and randomly sampled four-phonon processes, after a fit of force constants to given forces (11 atoms, 990 three-phonon q-points): 7.7 min on 16 vCPUs (Intel Xeon).", "Together these used 6.4 vCPU-hours."]}}